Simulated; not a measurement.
{"formula": "Sm8CrTe13Cl", "space_group": "Cmc2_1", "property": "band gap", "method": {"name": "HSE06, without phonons or spin–orbit coupling", "program": "our DFT code", "known_error": "In our tests HSE06 gave no result for about one crystal in 500."}, "notes": ["The remaining notes are on the crystal's structure and ground state.", "Sm is calculated as trivalent, with its 4f electrons held in the core, so their moment and levels are left out. Its PAW file is pslibrary's, regenerated with an added f projector that was set by agreement with VASP.", "The ground state's values with spin–orbit coupling are our DFT code's without it, plus the changes that VASP finds in r²SCAN, since our DFT code can't add it with our PAW files that hold 4f electrons in the core.", "r²SCAN+rVV10 can give a metal moments that are too large, or that the real one lacks, and can choose the wrong order."], "caution": "The crystal's structure or ground state is in some doubt; see the notes after the results.", "structure": {"cell": {"a": 4.235, "b": 26.707, "c": 23.944}, "sites": [["Sm", "4a", 0, 0.0179, 0], ["Sm", "4a", 0, 0.0524, 0.3333], ["Sm", "4a", 0, 0.1072, 0.1617], ["Sm", "4a", 0, 0.1482, 0.4949], ["Sm", "4a", 0, 0.2746, 0.1826], ["Sm", "4a", 0, 0.3072, 0.5097], ["Sm", "4a", 0, 0.3676, 0.3426], ["Sm", "4a", 0, 0.4403, 0.1745], ["Cr", "4a", 0, 0.2913, 0.8366], ["Te", "4a", 0, 0.0626, 0.7769], ["Te", "4a", 0, 0.1306, 0.9408], ["Te", "4a", 0, 0.1441, 0.6363], ["Te", "4a", 0, 0.1732, 0.2734], ["Te", "4a", 0, 0.203, 0.7798], ["Te", "4a", 0, 0.2438, 0.4003], ["Te", "4a", 0, 0.2743, 0.0427], ["Te", "4a", 0, 0.3047, 0.6425], ["Te", "4a", 0, 0.3769, 0.8968], ["Te", "4a", 0, 0.4146, 0.5629], ["Te", "4a", 0, 0.4338, 0.037], ["Te", "4a", 0, 0.4498, 0.7359], ["Te", "4a", 0, 0.4819, 0.3989], ["Cl", "4a", 0, 0.0007, 0.6304]], "relaxed_in": "r²SCAN+rVV10", "starting_structure": "a measured one from the Crystallography Open Database"}, "values": {"band_gap_eV": null}, "ground_state": {"method": "r²SCAN+rVV10", "program": "our DFT code", "energy_above_hull_meV_per_atom": 0, "band_gap_eV": 0.0, "band_gap_with_spin_orbit_eV": 0.0, "magnetic_order_without_4f_moments": "ferromagnetic", "kind_of_order_is_decided_in_this_method": false}, "notes_on_the_results": {"notes": ["HSE06 gave no result. It could not be settled whether the bands cross in HSE06.", "The remaining notes are on the crystal's structure and ground state.", "The magnetic order is undecided, since the lowest states are too close to rank with confidence.", "The ground state's bands, in r²SCAN+rVV10, touch or overlap only slightly, and that functional can close a real gap."]}, "run_times": {"this_property": ["Our DFT code, HSE06 single point with band energies, 3 runs (46 atoms, 5 k-points, spin-polarised): from 89 min (bands at 1 k-point) to 5.9 h (bands at 5 k-points) on 32 vCPUs (Intel Xeon), summing to 10 h.", "Our DFT code, PBEsol+U single point, 6 runs (46 atoms, 5 k-points, spin-polarised): 65 s to 2.5 min each on 16 vCPUs, summing to 9.5 min.", "Our DFT code, PBEsol+U search for the lowest filling of the orbitals (46 atoms, 5 k-points, spin-polarised, light settings): 9.2 min on 4 vCPUs (Intel Xeon).", "Together these used 322 vCPU-hours."]}}